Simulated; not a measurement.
{"formula": "Ag3Bi7S12", "space_group": "C2/m", "property": "refractive index and optical absorption", "method": {"name": "r²SCAN by independent particles, moved to HSE06's gap, without excitons, local fields, phonons or spin–orbit coupling", "program": "dft", "known_error": "In our test on PbTe, whose gap spin–orbit coupling nearly closes, this method falsely made it a solar cell of 28% efficiency."}, "notes": ["If p, d or f levels of Bi form a band edge, spin–orbit coupling mixes them, which can brighten a weak or forbidden transition, though not one that parity forbids, and can shrink the spread between polarisations.", "The onsets share the error of HSE06's gap. In our tests on 56 compounds of Tl, Pb or Bi, HSE06 without spin–orbit coupling missed the measured gap by 0.5 eV on average, and was usually too wide.", "Coordinates of k are in the reciprocal axes of the conventional cell.", "The remaining notes are on the crystal's structure and ground state.", "The ground state's two gaps alone don't show whether spin–orbit coupling has inverted the bands.", "r²SCAN puts Cu's and Ag's filled d levels too high, so such a compound's gap is typically 0.6 to 1.1 eV too narrow, and can close.", "With spin–orbit coupling a gap in r²SCAN is usually too narrow, unless the bands are inverted, so it needn't be nearer the real one than the gap without."], "caution": "Some of these results are doubtful; see the notes after them.", "values": {"refractive_index_at_long_wavelengths": 3.53, "electronic_permittivity": 12.5, "refractive_index_at_589_nm": 4.57, "refractive_index_at_589_nm_by_polarisation": {"at 33° from a": 4.23, "at 21° from c": 4.61, "along b": 4.84}, "birefringence_at_long_wavelengths": 0.215, "birefringence_at_589_nm": 0.609, "abbe_number": null, "onset_of_direct_absorption_at_1_per_μm_eV": 1.64, "onset_above_band_gap_eV": 0.46, "onset_of_direct_absorption_at_10_per_μm_eV": 2.14, "direct_absorption_at_589_nm_per_μm": 8.5, "efficiency_of_an_ideal_solar_cell_0.5_μm_thick_by_direct_absorption_percent": 23.9}, "structure": {"cell": {"a": 13.394, "b": 4.044, "c": 20.38, "beta": 101.67}, "sites": [["Ag", "2a", 0, 0, 0], ["Ag", "4i", 0.2966, 0, 0.5849], ["Bi", "2c", 0, 0, 0.5], ["Bi", "4i", 0.0792, 0, 0.2335], ["Bi", "4i", 0.2408, 0, 0.9117], ["Bi", "4i", 0.3822, 0, 0.3279], ["S", "4i", 0.0241, 0, 0.3672], ["S", "4i", 0.1241, 0, 0.1123], ["S", "4i", 0.2736, 0, 0.7071], ["S", "4i", 0.3496, 0, 0.4689], ["S", "4i", 0.3615, 0, 0.0287], ["S", "4i", 0.4341, 0, 0.2051]], "relaxed_in": "r²SCAN", "starting_structure": "a calculated one from the Materials Project"}, "ground_state": {"method": "r²SCAN", "program": "dft", "energy_above_hull_meV_per_atom": 4, "magnetic_order": "none"}, "notes_on_the_results": {"notes": ["Spin–orbit coupling takes much of HSE06's gap, so this spectrum, which lacks it, may be far from the real one.", "Every transition is moved up by 0.38 eV, which makes the least direct gap 1.18 eV, as in HSE06. That is also its band gap.", "The transition across r²SCAN's least direct gap, at the zone-boundary point k = (1, 0, 0), is weak: its Kane energy 2|p|²/m is 0.44 eV, as a mean over polarisations. The first transition at that point whose mean Kane energy is 1 eV or more lies 0.49 eV higher.", "Direct absorption that is under 1 per μm, but can still matter in a thick piece, begins at the least direct gap of 1.18 eV.", "Some polarisation reaches 1 per μm at 1.31 eV, but from 1.40 to 1.57 eV none does, and only at 1.71 eV do they all. The first polarisation lies at 18° from c and the last along b, 90° apart. In between, the strongest absorption falls back to 0.88 per μm, at 1.54 eV.", "Up to 8 eV, the mean ε₂, smoothed by 0.1 eV, has a peak of 22 at 3.6 eV.", "Light of 589 nm lies above the direct gap, so the index there is the real part of a complex one, which we haven't tested and which can change fast with the wavelength. The mean index rises by 0.3966 from 656 to 486 nm, for an Abbe number of 9.0, which doesn't count, since the crystal absorbs at or near those wavelengths.", "Sunlight (AM1.5G) offers 41.1 mA/cm² above the band gap of 1.18 eV, of which a film 500 nm thick on a mirror, with no reflection at its front, absorbs 29.6. With only the radiative loss of a perfect absorber with that gap, a film's efficiency would be 23.9%.", "Spin–orbit coupling, which is left out, narrows the least direct gap by 0.54 eV, and may move the onsets by as much. The absorption at 589 nm could then be much stronger. A solar cell's efficiency could be far from this one.", "A weaker band lies below the main absorption, and the onset at 1 per μm may be either's."]}, "run_times": {"this_property": ["HSE06 single point with band energies (22 atoms, 40 k-points, bands at 6 k-points): 40 s on 32 vCPUs (AMD EPYC).", "HSE06 single point (22 atoms, 40 k-points): 31 s on 32 vCPUs (AMD EPYC).", "r²SCAN single point with independent-particle optics (22 atoms, 80 k-points, 40-point k-mesh for the optics, 216 bands, k·p interpolation between the k-points): 47 s on 16 vCPUs (AMD EPYC).", "r²SCAN single point with independent-particle optics (22 atoms, 80 k-points, 1 k-point for the optics, 33 empty bands): 25 s on 16 vCPUs (AMD EPYC).", "Together these used 57 vCPU-minutes."]}}